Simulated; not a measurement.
{"formula": "NaLaSeS", "space_group": "R3m", "property": "Bader charges", "method": {"name": "r²SCAN+rVV10, with Bader's analysis of the density", "program": "our DFT code", "known_error": "In our tests on over 100 crystals, our DFT code's and VASP's mean charges of an element differed by 0.01 e in the median, and by about 0.3 e at most, in perchlorates, where our DFT code's match a calculation with all the electrons."}, "notes": ["A Bader charge is not an oxidation state: in a salt it's usually smaller, and in an alloy it also counts how the atoms share the space.", "Our own script averages the atoms' charges, and gives any maximum of the density on a bond between two like atoms of a non-metal or metalloid to those atoms.", "The remaining notes are on the crystal's structure and ground state.", "The gap in r²SCAN+rVV10 is typically 20 to 30% too narrow, by our tests."], "structure": {"cell": {"a": 4.279, "c": 20.08}, "sites": [["Na", "3a", 0, 0, 0], ["La", "3a", 0, 0, 0.4949], ["Se", "3a", 0, 0, 0.2469], ["S", "3a", 0, 0, 0.7532]], "relaxed_in": "r²SCAN+rVV10", "starting_structure": "a calculated one from the Alexandria database"}, "values": {"mean_charges_e": {"Na": 0.86, "La": 1.88, "Se": -1.35, "S": -1.39}, "mean_basin_volumes_Å3": {"Na": 9.8, "La": 21.5, "Se": 39.3, "S": 35.6}}, "ground_state": {"method": "r²SCAN+rVV10", "program": "our DFT code", "energy_above_hull_meV_per_atom": 4, "magnetic_order": "none"}, "run_times": {"this_property": ["Our DFT code, r²SCAN+rVV10 single point with Bader charges (4 atoms, 392 k-points): 21 s on 4 vCPUs (Intel Xeon)."]}}